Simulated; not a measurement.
{"formula": "Ba2Cu2ThS5", "space_group": "C2/m", "property": "surface energy and band edges", "of": {"face": "(1 0 -1)", "termination": "half a plane of Cu, with S at 0.57 Å and S at 0.71 Å beneath it as cut"}, "method": {"name": "r²SCAN on a slab, with HSE06 for the band edges that are marked so", "program": "dft", "known_error": "In our tests on ten faces, ionisation energies were on average 0.4 eV off in HSE06 and 0.8 in r²SCAN, and up to 1.1 and 1.7 too low (MgO), and seven faces' affinities 0.3 and 0.4 eV off on average, and up to 0.9 and 1.2; the surface energy is untested."}, "notes": ["The cut leaves half of one plane on each side, and a face that ends in a whole plane can have very different values.", "The cut breaks 11.3 Ba–S (3.40 to 3.44 Å) and 3.8 Cu–S (2.31 Å) bonds per nm², for the two new faces together.", "The slab is bare and stoichiometric. A learned potential (PET-OMat) chose its cut and starting positions, from which r²SCAN relaxed it, with its middle held. A reconstruction may have been missed.", "The values leave out spin–orbit coupling.", "The remaining notes are on the crystal's structure and ground state.", "r²SCAN puts Cu's and Ag's filled d levels too high, so such a compound's gap is typically 0.6 to 1.1 eV too narrow, and can close."], "values": {"surface_energy_J_per_m2": 0.39, "ionisation_energy_eV": 4.87, "electron_affinity_eV": 3.76, "ionisation_energy_hse06_eV": 5.45, "electron_affinity_hse06_eV": 3.71, "gap_at_face_eV": 1.1, "tensile_surface_stress_averaged_over_directions_N_per_m": 0.3, "outer_atoms_move_out_from_slab_middle_A": {"Cu": -0.34}}, "structure": {"cell": {"a": 13.657, "b": 4.128, "c": 9.44, "beta": 115.47}, "sites": [["Ba", "4i", 0.1759, 0, 0.6901], ["Cu", "4i", 0.4471, 0, 0.7014], ["Th", "2a", 0, 0, 0], ["S", "2d", 0, 0.5, 0.5], ["S", "4i", 0.1453, 0, 0.3127], ["S", "4i", 0.3867, 0, 0.0694]], "relaxed_in": "r²SCAN", "starting_structure": "a measured one from the Crystallography Open Database", "slab": {"atoms": 50, "thickness_A": 22.7, "surface_cell": {"a": 4.13, "b": 12.84, "gamma": 90.0}}}, "ground_state": {"method": "r²SCAN", "program": "dft", "energy_above_hull_meV_per_atom": 0, "magnetic_order": "none"}, "run_times": {"this_property": ["The learned potential PET-OMat, first guess at the structure, which DFT may not use (10 atoms): 11 s on 4 vCPUs (AMD EPYC).", "The learned potential PET-OMat, screening and relaxations of candidate slabs, 3 runs (at most 128 atoms): from 35 s (1 face) to 4.8 min (15 faces) on 16 vCPUs, summing to 6.0 min.", "r²SCAN relaxation in a fixed cell, 8 runs (cell with vacuum): from 18 s (30 atoms, 8 k-points, 4 steps) to 43 s (30 atoms, 36 k-points, 5 steps) on 16 vCPUs, summing to 3.8 min.", "r²SCAN single point, 10 runs: from 10 s (20 atoms, 4×4×4 k-mesh) to 49 s (60 atoms, 16 k-points, cell with vacuum) on 16 vCPUs, summing to 3.6 min.", "r²SCAN single point, 9 runs: from 8 s (10 atoms, 45 k-points) to 67 s (30 atoms, 8 k-points, cell with vacuum) on 4 vCPUs, summing to 5.3 min.", "r²SCAN single point with band energies, 4 runs (cell with vacuum): from 43 s (40 atoms, 21 k-points, bands at 21 k-points) to 88 s (60 atoms, 16 k-points, bands at 20 k-points) on 16 vCPUs (AMD EPYC), summing to 4.3 min.", "r²SCAN single point with band energies, 2 runs (10 atoms, bands at 1 k-point): 7 s (36 k-points) and 12 s (81 k-points) on 4 vCPUs (AMD EPYC).", "HSE06 single point with band energies (10 atoms, 81 k-points, bands at 1 k-point): 25 s on 16 vCPUs (AMD EPYC).", "HSE06 single point, 4 runs (cell with vacuum): from 32 s (30 atoms, 3 k-points) to 95 s (40 atoms, 6 k-points) on 16 vCPUs (AMD EPYC), summing to 4.0 min.", "Together these used 6.3 vCPU-hours.", "These runs were for 4 cuts of its faces together."]}}